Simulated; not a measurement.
{"formula": "Ti2VSe4", "space_group": "Cm", "property": "band gap and magnetic moments under pressure", "method": {"name": "r²SCAN, from cells of slightly less and more volume with the shape and atoms relaxed, at 0 K", "program": "dft", "known_error": "In our tests of r²SCAN on nine mostly stiff crystals without moments, the gap's dE/d ln V was on average 1.0 eV from the measured one and its dE/dP 7 meV per GPa, though a soft crystal's error per GPa can be many times that, and those tests say nothing of a magnet's slopes."}, "notes": ["The remaining notes are on the crystal's structure and ground state.", "r²SCAN can choose the wrong magnetic order, or give one to a crystal that really has none."], "caution": "The crystal's structure or ground state is in some doubt; see the notes after the results.", "structure": {"cell": {"a": 13.542, "b": 3.634, "c": 6.432, "beta": 117.19}, "sites": [["Ti", "2a", 0, 0, 0], ["Ti", "2a", 0.2479, 0, 0.287], ["V", "2a", 0.5045, 0, 0.573], ["Se", "2a", 0.135, 0, 0.8359], ["Se", "2a", 0.3688, 0, 0.7449], ["Se", "2a", 0.6159, 0, 0.32], ["Se", "2a", 0.885, 0, 0.2592]], "relaxed_in": "r²SCAN", "starting_structure": "a calculated one from the Materials Project"}, "values": {"gap_slope_with_pressure_meV_per_GPa": null, "gap_slope_with_log_volume_eV": null, "least_direct_gap_slope_with_log_volume_eV": null, "log_moment_slope_with_log_volume": 0.98, "hydrostatic_bulk_modulus_GPa": 65.7}, "ground_state": {"method": "r²SCAN", "program": "dft", "energy_above_hull_meV_per_atom": 34, "band_gap_eV": 0.05, "magnetic_order": "antiferromagnetic"}, "notes_on_the_results": {"notes": ["With 1% less and more volume (steps of 0.01 in ln V), and the shape and atoms relaxed, in the same magnetic order, the pressure changes by +0.67 and −0.64 GPa, which is a bulk modulus of 65.7 GPa. Each 1% of volume changes a by 0.34%, b by 0.37% and c by 0.32%, and the angles too.", "The r²SCAN gap falls under 0.05 eV, which counts as none, when squeezed, so no slope is given. From the squeezed cell to the stretched one, the conduction bands begin 0.029, 0.051 and 0.072 eV above the top of the valence bands.", "The integral of the spin density's size, which is 0.63 μB per atom, changes by −1.00% when squeezed and by +0.96% when stretched, so d ln m/d ln V is 0.98.", "The remaining notes are on the crystal's structure and ground state.", "The crystal lies 34 meV per atom above another structure of this formula, one from the Materials Project in space group C2/m.", "In its magnetic order, a distortion strains the crystal by up to 0.4% and shifts atoms by up to 0.02 Å, which is averaged out in the structure that is given.", "Calculated moments can open a gap as narrow as this crystal's in one that is really a metal, as r²SCAN's do in TaSe₂, though a real gap may also be wider."]}, "run_times": {"this_property": ["r²SCAN relaxation in a fixed cell, 9 runs (14 atoms, 336 k-points, spin-polarised): from 1.9 min (1 step) to 6.9 min (5 steps) on 16 vCPUs (Intel Xeon), summing to 39 min.", "r²SCAN single point with band energies, 3 runs (14 atoms, 336 k-points, spin-polarised): from 2.5 min to 4.3 min (both of those: bands at 410 k-points) on 16 vCPUs (Intel Xeon), summing to 10 min.", "Together these used 13 vCPU-hours."]}}